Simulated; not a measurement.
{"formula": "Sc10Ga3Ge3", "space_group": "P-62m", "property": "electric field gradients and quadrupole couplings", "method": {"name": "r²SCAN", "program": "dft", "known_error": "In our tests on 74 crystals, none a known magnet or with a U, 83 quadrupole couplings lay typically 10% from the measured ones, but small ones can be far off, and in four salts with nearly degenerate d orbitals Fe's Mössbauer splittings were mostly 1.6 to 3 times too large."}, "notes": ["The gradients are for atoms at rest. Vzz is the tensor's principal value of largest size. A coupling is the size of eQVzz/h, for the isotope's tabulated quadrupole moment Q (Stone, IAEA, INDC(NDS)-0833, 2021). A site's number counts its element's sites in the structure's order.", "The gradients are those of the magnetic state, whose order, uneven filling of the orbitals or slight distortion can give a site a gradient or an asymmetry that the structure's symmetry forbids. Where it makes a site's atoms differ, the largest is given. An NQR line leaves out the hyperfine field of that order, which would split it."], "caution": "Some of these results are doubtful; see the notes after them.", "values": {"sites": {"Sc1": {"Vzz_1e21_V_per_m2": -3.22, "asymmetry": 0.71, "isotope": "45Sc", "quadrupole_coupling_size_MHz": 17.1, "highest_NQR_line_MHz": 3.47}, "Sc2": {"Vzz_1e21_V_per_m2": -1.92, "asymmetry": 0.28, "isotope": "45Sc", "quadrupole_coupling_size_MHz": 10.2, "highest_NQR_line_MHz": 2.17}, "Sc3": {"Vzz_1e21_V_per_m2": -1.41, "asymmetry": 0.0, "isotope": "45Sc", "quadrupole_coupling_size_MHz": 7.51, "highest_NQR_line_MHz": 1.61}, "Ga": {"Vzz_1e21_V_per_m2": 8.28, "asymmetry": 0.13, "Vzz_axis": "along c", "isotope": "69Ga", "quadrupole_coupling_size_MHz": 34.2, "highest_NQR_line_MHz": 17.2}, "Ge": {"Vzz_1e21_V_per_m2": 8.63, "asymmetry": 0.07, "isotope": "73Ge", "quadrupole_coupling_size_MHz": 40.9, "highest_NQR_line_MHz": 6.82}}}, "structure": {"cell": {"a": 7.966, "c": 5.992}, "sites": [["Sc", "3f", 0.2419, 0, 0], ["Sc", "3g", 0.7582, 0, 0.5], ["Sc", "4h", "1/3", "2/3", 0.2465], ["Ga", "3f", 0.6034, 0, 0], ["Ge", "3g", 0.3956, 0, 0.5]], "relaxed_in": "r²SCAN", "starting_structure": "a guess, made by putting other elements into another crystal's structure, and relaxing or resizing it with learned potentials"}, "ground_state": {"method": "r²SCAN", "program": "dft", "energy_above_hull_meV_per_atom": 0, "magnetic_order": "ferromagnetic", "kind_of_order_is_decided_in_this_method": false}, "notes_on_the_results": {"notes": ["By Löwdin's projections, Ga's p orbital along the axis of Vzz holds 0.89 electrons, and the two across it 1.04 each on average. These counts move charge from anions to cations, so they compare only between sites with like neighbours, and to about 0.03 electron. In our tests an imbalance of under 0.2 electron followed the gradient poorly.", "At Sc1, Sc2, Sc3 and Ge, a coarser mesh of k-points may change the gradient by up to a quarter, or by 0.04 × 10²¹ V/m² where it is small.", "The remaining notes are on the crystal's structure and ground state.", "The magnetic order is undecided, since the lowest states are too close to rank with confidence. DFT often gives a metal weak moments that the real one lacks, so this one's may not be real."]}, "run_times": {"this_property": ["r²SCAN single point with electric field gradients, 2 runs (16 atoms, spin-polarised): 62 s (441 k-points) and 2.1 min (704 k-points) on 16 vCPUs (AMD EPYC).", "r²SCAN single point (16 atoms, 441 k-points, spin-polarised): 1.8 min on 16 vCPUs (AMD EPYC).", "Together these used 80 vCPU-minutes."]}}